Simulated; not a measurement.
{"material": "a (001) superlattice of anatase TiO₂ and HfO₂, with 2 and 2 planes of cations in turn, stress-free", "wanted": "its permittivity, soft modes and gap, as a capacitor's dielectric", "series": ["a (001) superlattice of anatase TiO₂ and another oxide, with 2 and 2 planes of cations in turn, stress-free: that oxide changes", "a (001) superlattice of anatase TiO₂ and HfO₂, stress-free: the number of planes of each changes", "a (hkl) superlattice of anatase TiO₂ and HfO₂, with 2 and 2 planes of cations in turn, stress-free: the layers' plane changes"], "method": "Plane-wave PAW DFT in VASP 6.6.1 (a patched build, r10), at 0 K and without spin, in a neutral periodic cell, Ti₄Hf₄O₁₆. It has a cutoff of 600 eV, mostly the GW potentials, a correction for Pulay stress, and 8 k-points, moved a quarter of a step off Γ. The learned potential PET-MAD searched for distortions from 34 shaken starts, and PBEsol relaxed its lowest 3 minima and went on from the lowest. Each functional relaxed the atoms and the lattice itself, and went on downhill wherever a vibration at Γ was unstable, alone or with a strain, whose stiffness was taken from the learned potential. So only distortions with this cell's period were tried. Force constants are by central differences: along all 69 directions in PBEsol, and along the soft and polar ones (14 in r²SCAN+rVV10 and 15 in the LDA) in the others, with PBEsol's between the rest. Optical permittivities and Born charges are by perturbation theory, which VASP doesn't have for meta-GGAs. So each permittivity that is labelled r²SCAN+rVV10 has that functional's structure and forces, but PBEsol's optical part and Born charges on that structure. For fields of 1 MV/cm, the atoms are relaxed at fixed strain under the field's forces on their zero-field Born charges, with the symmetry that the field leaves. Gaps are on a finer mesh through Γ. A hybrid's is for the r²SCAN+rVV10 structure, as PBEsol's gap there plus the hybrid's change from it on a coarse mesh. The dielectric-dependent hybrid is PBE0 with its share of exact exchange set to 1 over PBEsol's mean optical permittivity there.", "definitions": "Permittivities are relative and at fixed strain, for one domain with classical ions at 0 K, and have no part from moving walls, hopping defects or carriers. a, b and c are the conventional axes of the ideal anatase structure, as this cell deforms them. Where it shears them, values along a, b and c are along the three perpendicular directions that lie nearest to them. A mean is a third of the trace. A numerical range is for every force constant being 0.1 eV/Å² stiffer or softer, and a permittivity is given as over a value where a direction that carries a dipole is too flat to resolve. The permittivity between two fields is the change in electric displacement over the change in field, each applied to the relaxed cell. An axis's soft mode is the lowest transverse vibration that gives at least a tenth of the ions' permittivity along it, or else the one that gives most. Where several give about a tenth, a slight change in the forces can change which that is. A negative frequency is an imaginary one. A polar distortion is one that allows a polarisation which the ions on their ideal sites wouldn't, and may be only a dopant's off-centring. Shifts are from the nearest ideal sites, less the anions' mean shift. Their polarisation has no part from the electrons, and includes that of the atoms that move around a dopant or vacancy, which isn't ferroelectricity. Space groups hold within 0.012 Å, and coordinations are Hoppe's effective ones. A cell's framework is the bonds of the cations on Ti's sites, up to 1.3 times each one's mean length. The cell counts as its phase while it keeps most of the ideal framework's bonds, gains few others, and keeps roughly its shape, so it may be tilted, distorted, or rebuilt around a dopant.", "known_errors": ["Against measurements, where the first method is judged by marks that were set beforehand. In these checks alone, a cell with any polar distortion counts as having a 1/ε of 0, since none of the measured crystals is ferroelectric.", "1/ε of rutile, anatase, SnO₂ and GeO₂ at room temperature, in r²SCAN+rVV10, PBEsol and the LDA: 7 values are off by a mean 27%, 31% and 21%, or with signs −23%, −31% and −19% (mark 20%). That misses.", "1/ε of rutile, titanates and BaZrO₃ under 50 K, in r²SCAN+rVV10, PBEsol and the LDA: 6 values are off by a mean 32%, 49% and 31%, or with signs −27%, −49% and −2.7% (mark 20%). That misses.", "1/ε between undoped oxides or their axes, in r²SCAN+rVV10, PBEsol and the LDA: 20 changes are off by 23%, 24% and 26% of their mean size (mark 50%); the sign is right in 20, 20 and 20 of 20 (mark 80%). That passes. Scored again afterwards, with each polar cell's own permittivity: 20 changes are off by 24%, 26% and 26% of their mean size; the sign is right in 20, 19 and 20 of 20.", "SrTiO₃'s permittivity between ±1 MV/cm at room temperature, from a fit that is probably extrapolated, and which of two directions in rutile a field lowers more, in r²SCAN+rVV10, PBEsol and the LDA: 1 value is off by 39%, 54% and 17%, or with signs 39%, 54% and 17% (mark 30%); the sign is right in 1, 1 and 1 of 1 (mark 100%). That misses.", "Undoped oxides' soft modes at room temperature, in r²SCAN+rVV10, PBEsol and the LDA: 11 values are off by a mean 17%, 27% and 15%, or with signs −14%, −27% and −9% (mark 15%). That misses.", "Undoped oxides' lattice constants at room temperature, in r²SCAN+rVV10, PBEsol and the LDA: 12 values are off by a mean 0.2%, 0.3% and 1.2%, or with signs −0.2%, −0.3% and −1.2% (mark 0.5%). That passes.", "Undoped oxides' optical permittivity, which for the first method is PBEsol's on its structure, in r²SCAN+rVV10, PBEsol and the LDA: 7 values are off by a mean 15%, 16% and 15%, or with signs 15%, 16% and 15% (mark 10%). That misses.", "Undoped oxides' gaps, mostly optical ones, in HSE06, the dielectric-dependent hybrid, r²SCAN+rVV10, PBEsol and the LDA: 18 values are off by a mean 8%, 6%, 29%, 42% and 40%, or with signs −2.6%, 3.0%, −29%, −42% and −40% (mark 10%); 11 changes are off by 38%, 20%, 38%, 48% and 43% of their mean size (mark 50%); the sign is right in 10, 11, 10, 9 and 10 of 11 (mark 80%). That passes.", "No superlattice has a check against measurements.", "A ferroelectric cell's permittivity is that of one frozen domain. So a dopant or strain that makes it more polar can lower it here, and yet raise it at room temperature, by bringing the Curie point nearer. No such permittivity has a check against measurements.", "A finer k-mesh moved a soft mode's force constant by up to 0.1 eV/Å² in rutile, anatase and SrTiO₃, which is about 3% of a permittivity of 100, and 30% of one of 1,000. Equivalent axes can differ by as much. Four cases were repeated whole on finer meshes, which moved their gaps by under 1%.", "In the first 63 repeats in Quantum ESPRESSO, with other potentials, PBEsol's 1/ε differed by a median 3%. Soft crystals differed more: KTaO₃'s permittivity was about 330 here and 2,500 there, and BaO's 109 and 75.", "The learned potential slightly favours polar forms. Of the first 135 cells that were searched again from another seed, two ended lower, by 1 and 4 meV per formula unit. "], "static_permittivity_normal_to_the_layers": {"r²SCAN+rVV10": 16.6, "PBEsol": 17.3, "LDA": 16.5}, "static_permittivity_along_a_b_c": {"r²SCAN+rVV10": [22.7, 46.0, 16.9], "PBEsol": [22.5, 52.0, 17.5], "LDA": [26.7, 41.8, 16.8]}, "mean_static_permittivity": {"r²SCAN+rVV10": 28.5, "PBEsol": 30.7, "LDA": 28.5}, "principal_static_permittivities": {"r²SCAN+rVV10": [12.4, 27.1, 46.0], "PBEsol": [12.6, 27.4, 52.0], "LDA": [12.9, 30.6, 41.8]}, "optical_permittivity_along_a_b_c": {"PBEsol on the r²SCAN+rVV10 structure": [5.14, 5.26, 4.89], "PBEsol": [5.11, 5.24, 4.88], "LDA": [5.27, 5.33, 4.94]}, "normal to the layers": {"static_permittivity's_numerical_range": {"r²SCAN+rVV10": [16.5, 16.7], "PBEsol": [17.2, 17.4], "LDA": [16.4, 16.6]}, "permittivity_between_fields_of_±1_MV_per_cm": {"r²SCAN+rVV10": 16.7, "PBEsol": 17.3, "LDA": 16.5}, "polarisation_gained_in_each_field_uC_per_cm2": {"r²SCAN+rVV10": [1.39, 1.39], "PBEsol": [1.44, 1.44], "LDA": [1.37, 1.37]}, "energy_stored_in_each_field_J_per_cm3": {"r²SCAN+rVV10": [0.7, 0.7], "PBEsol": [0.72, 0.72], "LDA": [0.69, 0.69]}}, "soft_mode_along_a_b_c_per_cm": {"r²SCAN+rVV10": [155, 47, 300], "PBEsol": [149, 45, 293], "LDA": [148, 44, 391]}, "its_share_of_the_ions'_permittivity": {"r²SCAN+rVV10": [0.12, 0.26, 0.11], "PBEsol": [0.11, 0.29, 0.11], "LDA": [0.2, 0.26, 0.7]}, "the_cell's_lowest_and_highest_optical_vibration_per_cm": {"PBEsol": [45, 838]}, "gap_eV": {"r²SCAN+rVV10": 2.91, "PBEsol": 2.55, "LDA": 2.46, "HSE06": 4.08, "dielectric-dependent hybrid": 4.32}, "dielectric-dependent_hybrid's_share_of_exact_exchange": 0.196, "space_group": {"r²SCAN+rVV10": "P2_1/m", "PBEsol": "P2_1/m", "LDA": "P2_1/m"}, "a_b_c_A": {"r²SCAN+rVV10": [3.911, 3.868, 10.004], "PBEsol": [3.912, 3.867, 10.019], "LDA": [3.869, 3.823, 9.981]}, "angles_deg": {"r²SCAN+rVV10": [90.0, 92.1, 90.0], "PBEsol": [90.0, 91.8, 90.0], "LDA": [90.0, 92.5, 90.0]}, "volume_per_formula_unit_A3": {"r²SCAN+rVV10": 37.81, "PBEsol": 37.88, "LDA": 36.87}, "mean_polar_shift_of_Ti_along_a_b_c_A": {"r²SCAN+rVV10": [0.0, 0.0, 0.0], "PBEsol": [0.0, 0.0, 0.0], "LDA": [0.0, 0.0, 0.0]}, "what_explains_them_in_r²SCAN+rVV10": {"by_element": {"Hf": {"mean_bond_A": 2.058, "shortest_bond_A": 2.019, "coordination": 5.9, "largest_shift_A": 0.14, "mean_PBEsol_born_charge_along_a_b_c_e": [5.12, 5.17, 5.53]}, "Ti": {"mean_bond_A": 1.95, "shortest_bond_A": 1.846, "coordination": 5.7, "largest_shift_A": 0.17, "mean_PBEsol_born_charge_along_a_b_c_e": [5.83, 6.15, 4.84]}, "O": {"largest_shift_A": 0.25, "mean_PBEsol_born_charge_along_a_b_c_e": [-2.74, -2.83, -2.59]}}, "framework's_bonds": {"ideal": 48, "lost": 0, "new": 0}, "valence_edge": {"over_the_mean_potential_at_the_oxygen_cores_eV": 122.17, "elements'_shares": {"O": 0.96}}, "conduction_edge": {"over_the_mean_potential_at_the_oxygen_cores_eV": 125.07, "elements'_shares": {"Ti": 0.92, "O": 0.08}}}, "changes": {"from": "anatase TiO₂, stress-free", "1000 over the mean static permittivity": {"r²SCAN+rVV10": 14.1, "PBEsol": 13.3, "LDA": 12.7, "methods_agree_on_the_sign": "yes"}, "the gap, in eV": {"r²SCAN+rVV10": 0.36, "PBEsol": 0.41, "LDA": 0.35, "HSE06": 0.39, "dielectric-dependent hybrid": 0.82, "methods_agree_on_the_sign": "yes"}}, "r²SCAN+rVV10_structure": {"cell_A": [[3.91, 3.868, -0.071], [3.91, -3.868, -0.071], [0.178, 0.0, -10.002]], "fractional_positions": {"Hf": "0.0121 0.5121 0.5106; 0.5121 0.0121 0.5106; 0.2379 0.2379 0.2394; 0.7379 0.7379 0.2394", "Ti": "0.0155 0.0155 0.9883; 0.2345 0.7345 0.7617; 0.7345 0.2345 0.7617; 0.5155 0.5155 0.9883", "O": "0.9691 0.4691 0.2986; 0.0051 0.5051 0.7240; 0.0022 0.0022 0.7943; 0.4691 0.9691 0.2986; 0.2449 0.2449 0.0260; 0.2809 0.2809 0.4514; 0.5051 0.0051 0.7240; 0.9890 0.9890 0.1849; 0.2610 0.7610 0.5651; 0.2478 0.7478 0.9557; 0.5022 0.5022 0.7943; 0.7610 0.2610 0.5651; 0.7449 0.7449 0.0260; 0.7809 0.7809 0.4514; 0.7478 0.2478 0.9557; 0.4890 0.4890 0.1849"}}, "run_times": ["a search with the learned potential PET-MAD (24 atoms): 98 s on 16 vCPUs (AMD EPYC).", "PBEsol relaxation in VASP, 4 runs (24 atoms): 180 to 358 s each on 16 vCPUs (AMD EPYC).", "PBEsol forces on displaced atoms in VASP, 2 runs (24 atoms): 546 to 917 s each on 16 vCPUs (AMD EPYC, Intel Xeon).", "r²SCAN+rVV10 relaxation in VASP (24 atoms): 1,048 s on 16 vCPUs (AMD EPYC).", "PBEsol permittivity and Born charges by perturbation theory in VASP, 2 runs (24 atoms): 755 to 809 s each on 16 vCPUs (AMD EPYC).", "r²SCAN+rVV10 forces on displaced atoms in VASP, 2 runs (24 atoms): 660 to 750 s each on 16 vCPUs (AMD EPYC).", "r²SCAN+rVV10 relaxation under constant forces in VASP (24 atoms): 736 s on 16 vCPUs (AMD EPYC).", "r²SCAN+rVV10 levels on a fine mesh in VASP (24 atoms): 676 s on 16 vCPUs (AMD EPYC).", "PBEsol relaxation under constant forces in VASP (24 atoms): 102 s on 16 vCPUs (AMD EPYC).", "PBEsol levels on a fine mesh in VASP, 2 runs (24 atoms): 257 to 273 s each on 16 vCPUs (AMD EPYC).", "LDA relaxation in VASP (24 atoms): 189 s on 16 vCPUs (Intel Xeon).", "LDA forces on displaced atoms in VASP, 2 runs (24 atoms): 129 to 408 s each on 16 vCPUs (AMD EPYC).", "LDA permittivity and Born charges by perturbation theory in VASP (24 atoms): 526 s on 16 vCPUs (AMD EPYC).", "LDA relaxation under constant forces in VASP (24 atoms): 99 s on 16 vCPUs (AMD EPYC).", "LDA levels on a fine mesh in VASP (24 atoms): 368 s on 16 vCPUs (AMD EPYC).", "HSE06 single point in VASP (24 atoms): 1,103 s on 32 vCPUs (Intel Xeon).", "dielectric-dependent hybrid single point in VASP (24 atoms): 1,063 s on 32 vCPUs (AMD EPYC)."]}